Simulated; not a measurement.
{"formula": "Li2NiSn3O8", "space_group": "R-3m", "property": "orbital make-up of the electronic states", "method": {"name": "r²SCAN+U (U = 2.4 eV on Ni), with Löwdin's projections of the states", "program": "our DFT code", "known_error": "In our tests on eleven compounds of Cr to Ni, VASP's U, which acts on other orbitals than our DFT code's, gave the d states 1 to 9 points more of the valence edge, in one made the lowest empty state another band's, and moved the d states' centre up by up to 0.4 eV and the anion's p down by up to 0.6 in the five where those were compared, while another choice of orbitals often changes a share by 10 to 60% of itself."}, "notes": ["Our DFT code projects the states on free atoms' orbitals, made orthogonal by Löwdin's method, and our own script averages over energy, so counts and shares are approximate.", "A shell's centre is the mean energy of the middle 80% of its filled states, over all its element's atoms, and its marks are the means around their 10% and 90% points. Its count includes its share of the bonds, so a formally empty shell has one too.", "What a shell has below the lowest energy that is counted, as in the 2s bands of N, O and F, is left out, so its count can be short.", "Energies are from the valence-band top, and states are counted down to −12 eV, or −17 for Sn 5s. A shell may have gaps between its marks, so its centre is a mean and needn't be a level. Weight in a distant band can pull a mark far out, and the centre too.", "The U lowers the filled states of the shell that it acts on and raises the empty ones, so these figures depend on its size.", "The shares of the highest filled and the lowest empty state are means over any states that are degenerate with them. Those within 0.3 eV can differ, since a flatter band nearby can outweigh that state.", "These states are calculated without spin–orbit coupling, which would split Sn 5p.", "The remaining notes are on the crystal's structure and ground state.", "In our tests on oxides of divalent Mn or Ni, the gap in r²SCAN with a U was mostly too narrow, by up to 1.8 eV.", "r²SCAN+U can choose the wrong magnetic order, or give one to a crystal that really has none."], "caution": "Some of these results are doubtful; see the notes after them.", "values": {"filled_shells": {"Ni 3d": {"electrons_per_atom": 8.2, "centre_eV": -2.21, "lower_mark_eV": -4.8, "upper_mark_eV": -0.7}, "Sn 5s": {"electrons_per_atom": 0.7, "centre_eV": -6.54, "lower_mark_eV": -7.5, "upper_mark_eV": -5.1}, "Sn 5p": {"electrons_per_atom": 0.9, "centre_eV": -4.09, "lower_mark_eV": -5.1, "upper_mark_eV": -2.4}, "O 2p": {"electrons_per_atom": 5.1, "centre_eV": -2.65, "lower_mark_eV": -5.5, "upper_mark_eV": -1.1}}, "shares_within_0.3_eV_of_the_valence_band_top_percent": {"O 2p": 72, "Ni 3d": 25, "Sn 5p": 1, "the rest": 2}, "shares_within_0.3_eV_of_the_conduction_band_bottom_percent": {"Sn 5s": 26, "O 2p": 19, "Ni 3d": 1, "Sn 5p": 1, "the rest": 53}, "shares_of_the_highest_filled_state_percent": {"O 2p": 73, "Ni 3d": 24, "Sn 5p": 1, "the rest": 2}, "shares_of_the_lowest_empty_state_percent": {"Sn 5s": 26, "O 2p": 16, "Ni 3d": 1, "the rest": 57}}, "structure": {"cell": {"a": 6.242, "c": 14.725}, "sites": [["Li", "6c", 0, 0, 0.3807], ["Ni", "3a", 0, 0, 0], ["Sn", "9d", 0.5, 0, 0.5], ["O", "6c", 0, 0, 0.2428], ["O", "18h", 0.1512, 0.8488, 0.0895]], "relaxed_in": "r²SCAN+U (U = 2.4 eV on Ni)", "starting_structure": "a calculated one, made by putting other elements into a structure from the Materials Project or the Crystallography Open Database and relaxing it with the learned potential PET-OMat"}, "ground_state": {"method": "r²SCAN+U", "program": "our DFT code", "energy_above_hull_meV_per_atom": 9, "magnetic_order": "antiferromagnetic"}, "notes_on_the_results": {"notes": ["The rest of the states lies in shells that aren't named, such as most elements' outer s, or in no orbital, as between the atoms. At the conduction-band bottom it is so large that the named shells are a poor description. Most metals' empty p shells aren't projected on, so their neighbours' counts and shares take in part of that weight."]}, "run_times": {"this_property": ["Our DFT code, r²SCAN+U single point with density of states (28 atoms, 5×5×5 k-mesh, 11×11×11 k-mesh for the density of states, spin-polarised): 39 s on 16 vCPUs (AMD EPYC)."]}}